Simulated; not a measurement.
{"formula": "Ta2Nb3C4", "space_group": "C2/m", "property": "Bader charges", "method": {"name": "r²SCAN, with Bader's analysis of the density", "program": "our DFT code", "known_error": "In our tests on over 100 crystals, our DFT code's and VASP's mean charges of an element differed by 0.01 e in the median, and by about 0.3 e at most, in perchlorates, where our DFT code's match a calculation with all the electrons."}, "notes": ["Sites are numbered by element in the order of the structure's list, and are given only where an element's atoms differ by 0.05 e or more.", "A Bader charge is not an oxidation state: in a salt it's usually smaller, and in an alloy it also counts how the atoms share the space.", "Our own script averages the atoms' charges, and gives any maximum of the density on a bond between two like atoms of a non-metal or metalloid to those atoms.", "Electrons between the atoms, as in an electride, count as an atom's unless the density has a maximum there.", "The values leave out spin–orbit coupling."], "structure": {"cell": {"a": 10.423, "b": 3.164, "c": 7.719, "beta": 120}, "sites": [["Ta", "4i", 0.3959, 0, 0.6084], ["Nb", "2a", 0, 0, 0], ["Nb", "4i", 0.2053, 0, 0.8045], ["C", "4i", 0.1994, 0, 0.3062], ["C", "4i", 0.3987, 0, 0.0999]], "relaxed_in": "r²SCAN", "starting_structure": "a calculated one from the Alexandria database"}, "values": {"mean_charges_e": {"Ta": 1.38, "Nb": 1.64, "C": -1.92}, "charges_of_unlike_sites_e": {"Nb1": 1.79, "Nb2": 1.56, "C1": -1.95, "C2": -1.88}, "mean_basin_volumes_Å3": {"Ta": 14.5, "Nb": 11.9, "C": 11.4}}, "ground_state": {"method": "r²SCAN", "program": "our DFT code", "energy_above_hull_meV_per_atom": 33, "magnetic_order": "none"}, "run_times": {"this_property": ["Our DFT code, r²SCAN single point with Bader charges (9 atoms, 800 k-points): 12 s on 16 vCPUs (AMD EPYC)."]}}